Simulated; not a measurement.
{"formula": "HfMnGa", "space_group": "Amm2", "property": "relaxed structure and formation energy", "method": {"name": "r²SCAN", "program": "dft", "known_error": "On magnetic metals in our tests, it missed measured formation enthalpies by 0.08 eV per atom and volumes by 2% on average. Its competing phases and elements may have used any of our builds. Put on one zero, their energies agreed within 0.13 meV per atom in nine of ten, but about one magnetic run in fifty ended in another state."}, "notes": ["A learned potential took the relaxation's first steps, and DFT finished it. No distortion of lower symmetry was looked for, except any that an order of spins or orbitals brings, so the crystal may be unstable against one.", "The values with spin–orbit coupling rest on a further run, with no atom moved and the spins started along c. All the others leave it out.", "The hull is built from a list of measured and predicted phases of these elements, in the same method. Most of those were relaxed by a learned potential and then loosely by DFT, which in a few left the potential's cell as it was.", "In our tests the cohesive energies of 22 transition metals missed by 0.4 eV per atom on average, and a compound carries its elements' errors in proportion.", "The states at the Fermi level are averaged over about 0.1 eV.", "A label such as Hf1 counts that element's sites, in the structure's order.", "The formation energy is relative to hcp Hf, antiferromagnetic δ-Mn (lower in r²SCAN than its usual form) and α-Ga.", "r²SCAN can give a metal moments that are too large, or that the real one lacks, and can choose the wrong order.", "r²SCAN's large moments on Mn made several metals' volumes over 5% too large in our tests."], "structure": {"cell": {"a": 8.374, "b": 5.242, "c": 8.88}, "sites": [["Hf", "4c", 0.1775, 0, 0], ["Hf", "4c", 0.2978, 0, 0.3392], ["Mn", "2a", 0, 0, 0.5043], ["Mn", "2b", 0.5, 0, 0.8413], ["Mn", "4d", 0, 0.2375, 0.2588], ["Ga", "4c", 0.2438, 0, 0.6773], ["Ga", "4e", 0.5, 0.2438, 0.0832]], "relaxed_in": "r²SCAN", "before_relaxation": {"source": "a calculated one from the Alexandria database", "space_group": "Amm2", "cell": {"a": 8.36, "b": 5.157, "c": 8.735}, "sites": [["Hf", "4c", 0.1756, 0, 0], ["Hf", "4c", 0.3041, 0, 0.335], ["Mn", "2a", 0, 0, 0.4927], ["Mn", "2b", 0.5, 0, 0.8348], ["Mn", "4d", 0, 0.2342, 0.2655], ["Ga", "4c", 0.235, 0, 0.6744], ["Ga", "4e", 0.5, 0.2426, 0.0802]]}}, "values": {"formation_energy_eV_per_atom": -0.39, "energy_above_hull_meV_per_atom": 17, "cohesive_energy_eV_per_atom": 4.53, "band_gap_eV": 0.0, "states_at_fermi_level_per_eV_per_atom": 0.59, "unenhanced_sommerfeld_coefficient_mJ_per_K2_per_mol_of_atoms": 1.39, "density_g_per_cm3": 10.33, "volume_Å3_per_atom": 16.24, "magnetic_order": "antiferromagnetic", "kind_of_order_is_decided_in_this_method": true, "net_moment_μB_per_formula_unit": 0.0, "formation_energy_with_spin_orbit_eV_per_atom": -0.392, "band_gap_with_spin_orbit_eV": 0.0, "states_at_fermi_level_with_spin_orbit_per_eV_per_atom": 0.59, "dimensions_of_bonding": 3, "is_polar": true, "nearest_neighbours_Å": {"Mn–Mn": 2.49, "Mn–Ga": 2.5, "Hf–Mn": 2.88, "Hf–Ga": 2.92}, "neighbours": {"Hf1": "5 Ga (1 at 2.92, 2 at 3.08 and 2 at 3.11 Å), 7 Mn (2 at 2.95, 4 at 3.01 and 1 at 3.05 Å) and 4 Hf (1 at 2.97, 2 at 3.15 and 1 at 3.18 Å)", "Hf2": "5 Mn (2 at 2.88, 1 at 2.89 and 2 at 3.12 Å), 7 Ga at 3.02 to 3.11 Å and 4 Hf (2 at 3.15, 1 at 3.18 and 1 at 3.39 Å)", "Mn1 and Mn3": "4 Mn at 2.49 to 2.75 Å, 2 Ga at 2.55 to 2.57 Å and 6 Hf at 2.88 to 3.01 Å [icosahedron]", "Mn2": "6 Ga (2 at 2.50, 2 at 2.59 and 2 at 2.66 Å) and 6 Hf (2 at 3.05 and 4 at 3.12 Å) [icosahedron]", "Ga1": "4 Mn (1 at 2.55, 2 at 2.57 and 1 at 2.59 Å), 2 Ga at 2.67 Å and 6 Hf at 2.92 to 3.11 Å [icosahedron]", "Ga2": "2 Mn at 2.50 and 2.66 Å, 4 Ga (1 at 2.56, 2 at 2.67 and 1 at 2.69 Å) and 6 Hf (2 at 3.06, 2 at 3.08 and 2 at 3.11 Å) [icosahedron]"}, "lowest_mixture_of_other_formulas": [{"formula": "HfGa", "space_group": "I4_1/amd", "share_of_atoms": 0.533, "formation_energy_eV_per_atom": -0.604, "structure_is_by_analogy": true}, {"formula": "Mn3Ga", "space_group": "I4/mmm", "share_of_atoms": 0.267, "formation_energy_eV_per_atom": -0.172, "structure_is_from": "the Materials Project"}, {"formula": "HfMn2", "space_group": "P6_3/mmc", "share_of_atoms": 0.2, "formation_energy_eV_per_atom": -0.192, "structure_is_from": "the Materials Project"}], "energy_above_that_mixture_meV_per_atom": 17}, "notes_on_the_results": {"notes": ["The HfGa in the mixture lies 29 meV per atom below a measured form, which is in space group Pbcm (COD 1522450).", "Learned potentials relaxed some other structures of this formula and put them higher, and DFT didn't calculate them. The nearest is in space group P-62m, and is estimated to lie about 75 meV per atom higher.", "The relaxed crystal is itself among the listed phases, one built by analogy with a form of HfMnAl."]}, "run_times": {"relaxation_and_ground_state": ["The learned potential PET-OMat, first guess at the structure, which DFT may not use (12 atoms): 12 s on 4 vCPUs (Intel Xeon).", "r²SCAN single point (12 atoms, 48 k-points, spin-polarised): 54 s on 4 vCPUs (AMD EPYC).", "r²SCAN single point (12 atoms, 256 k-points, spin-polarised, light settings): 71 s on 16 vCPUs (Intel Xeon).", "r²SCAN relaxation, 7 runs (spin-polarised): from 27 s (12 atoms, 180 k-points, 7 steps) to 70 s (24 atoms, 120 k-points, 6 steps) on 16 vCPUs (AMD EPYC), summing to 5.5 min.", "r²SCAN single point, 20 runs (spin-polarised): from 18 s (24 atoms, 128 k-points, light settings) to 2.1 min (24 atoms, 240 k-points) on 16 vCPUs, summing to 14 min.", "r²SCAN single point with band energies (24 atoms, 240 k-points, bands at 135 k-points, spin-polarised): 1.9 min on 16 vCPUs (AMD EPYC).", "r²SCAN single point with density of states (24 atoms, 54 k-points, 432-point k-mesh for the density of states, spin-polarised): 65 s on 16 vCPUs (AMD EPYC).", "r²SCAN+SOC single point with density of states (24 atoms, 54 k-points, 432-point k-mesh for the density of states): 2.5 min on 16 vCPUs (AMD EPYC).", "Together these used 7.0 vCPU-hours."]}}